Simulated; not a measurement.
{"formula": "Li5Co3O8", "space_group": "C2/m", "property": "effective masses", "method": {"name": "r²SCAN+U without spin–orbit coupling or phonons, as the bare bands' conductivity masses, averaged over each edge's carriers at 300 K", "program": "The DFT code and BoltzTraP2 26.3.1"}, "notes": ["A carrier's mass is the harmonic mean over directions.", "The distance to the next band is the least at one k-point, among the states within 0.1 eV of the edge.", "The moments are held in their order, which a real crystal may have lost at 300 K. Another order, even of nearly the same energy, can halve or double a heavy mass.", "Values are capped at 50 mₑ. A heavier mass is only rough, and the interpolation's noise can make it far too light.", "These masses can depend strongly on the U, and with the same U two codes differed by a quarter in one of our tests. Real carriers in such a crystal may hop as small polarons, which are left out.", "The remaining notes are on the crystal's structure and ground state.", "In our tests on oxides, the gap in r²SCAN with a U missed measured ones by 0.5 eV on average, and was about as often too wide as too narrow.", "r²SCAN+U can choose the wrong magnetic order, or give one to a crystal that really has none."], "caution": "Some of these results are doubtful; see the notes after them.", "structure": {"cell": {"a": 9.691, "b": 5.614, "c": 4.902, "beta": 108.69}, "sites": [["Li", "2a", 0, 0, 0], ["Li", "4h", 0, 0.2414, 0.5], ["Li", "4i", 0.2475, 0, 0.4991], ["Co", "2b", 0, 0.5, 0], ["Co", "4e", 0.25, 0.25, 0], ["O", "4i", 0.1393, 0, 0.7798], ["O", "4i", 0.3691, 0, 0.2208], ["O", "8j", 0.1273, 0.2614, 0.2217]], "relaxed_in": "r²SCAN+U (U = 2.3 eV on Co)", "starting_structure": "a calculated one from the Alexandria database"}, "values": {"electron_mass_mₑ": 31, "electron_masses_by_direction_mₑ": {"along b": 13, "at 3° from c": "over 50", "at 3° from the normal to the bc plane": "over 50"}, "electron_density_of_states_mass_mₑ": 25, "effective_density_of_conduction_states_at_300_K_per_cm3": 3.2e+21, "distance_to_the_next_conduction_band_of_its_spin_eV": 0.0, "hole_mass_mₑ": 4.6, "hole_masses_by_direction_mₑ": {"at 8° from the normal to the bc plane": 2.4, "along b": 8.2, "at 8° from c": 8.8}, "hole_density_of_states_mass_mₑ": 5.9, "effective_density_of_valence_states_at_300_K_per_cm3": 3.6e+20, "distance_to_the_next_valence_band_of_its_spin_eV": 0.18}, "ground_state": {"method": "r²SCAN+U", "program": "dft", "energy_above_hull_meV_per_atom": 11, "magnetic_order": "antiferromagnetic"}, "notes_on_the_results": {"notes": ["Electrons: 13.3 mₑ along b, 80 at 3° from c and 130 at 3° from the normal to the bc plane, with a harmonic mean of 31.4. Their density-of-states mass, with all bands and valleys, is 25.1 mₑ. At the edge's own wavevector, the next band of its spin lies 0.24 eV higher. Among the states within 0.1 eV of the edge, that vertical distance falls to zero.", "The gap of these bands, 1.14 eV, is well under HSE06's, 2.27, but HSE06 can overstate the gaps of such compounds, so either may be the nearer.", "The magnetic cell is twice as large as the crystal's primitive cell. That folds the bands, so the next band can be the same one, brought from another wavevector."], "on_the_method": {"known_error": "We have no test on magnets or on bands as narrow as its electrons' and holes', whose masses depend strongly on the functional and the U, and whose real carriers often hop as small polarons."}}, "run_times": {"this_property": ["r²SCAN+U single point with band energies, 6 runs (32 atoms, 168 k-points, spin-polarised): from 36 s (bands at 1 k-point) to 1.9 min (bands at 320 k-points) on 16 vCPUs (Intel Xeon), summing to 7.4 min.", "BoltzTraP2, band interpolation and Boltzmann transport (32 atoms, 14 bands, 543 irreducible k-points): 9 s on 4 vCPUs (AMD EPYC).", "Together these used 2.0 vCPU-hours."]}}